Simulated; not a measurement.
{"formula": "NdCrOS2", "space_group": "C2/m", "property": "Bader charges", "method": {"name": "r²SCAN, with Bader's analysis of the density", "program": "our DFT code", "known_error": "In our tests on ten compounds of lanthanides with 4f in the core, our DFT code's charge on the lanthanide was 0.03 to 0.08 e higher than VASP's, and no other element's differed by more."}, "notes": ["Sites are numbered by element in the order of the structure's list, and are given only where an element's atoms differ by 0.05 e or more.", "A Bader charge is not an oxidation state: in a salt it's usually smaller, and in an alloy it also counts how the atoms share the space.", "Our own script averages the atoms' charges, and gives any maximum of the density on a bond between two like atoms of a non-metal or metalloid to those atoms.", "The remaining notes are on the crystal's structure and ground state.", "Nd is calculated as trivalent, with its 4f electrons held in the core, so their moment and levels are left out. Its PAW file is pslibrary's, regenerated with an added f projector that was set by agreement with VASP.", "r²SCAN can choose the wrong magnetic order, or give one to a crystal that really has none."], "caution": "The crystal's structure or ground state is in some doubt; see the notes after the results.", "structure": {"cell": {"a": 11.519, "b": 3.694, "c": 7.926, "beta": 89.95}, "sites": [["Nd", "4i", 0.2345, 0, 0.707], ["Cr", "2a", 0, 0, 0], ["Cr", "2d", 0, 0.5, 0.5], ["O", "4i", 0.335, 0, 0.4401], ["S", "4i", 0.0438, 0, 0.3018], ["S", "4i", 0.3645, 0, 0.0296]], "relaxed_in": "r²SCAN", "starting_structure": "a measured one from the Crystallography Open Database"}, "values": {"mean_charges_e": {"Nd": 2.09, "Cr": 1.49, "O": -1.34, "S": -1.12}, "charges_of_unlike_sites_e": {"Cr1": 1.4, "Cr2": 1.58}, "mean_basin_volumes_Å3": {"Nd": 16.9, "Cr": 9.5, "O": 12.0, "S": 23.0}}, "ground_state": {"method": "r²SCAN", "program": "our DFT code", "energy_above_hull_meV_per_atom": 0, "magnetic_order_without_4f_moments": "ferromagnetic", "kind_of_order_is_decided_in_this_method": false}, "notes_on_the_results": {"notes": ["The remaining notes are on the crystal's structure and ground state.", "The magnetic order is undecided, since the lowest states are too close to rank with confidence.", "The gap depends on the order: in r²SCAN and on the same k-points, another state, with opposed spins and no net moment, has a gap that is 0.07 eV wider.", "Without a U, the gap in r²SCAN of a compound with moments on an open d shell can be several times too narrow."]}, "run_times": {"this_property": ["Our DFT code, r²SCAN single point with Bader charges (10 atoms, 240 k-points, spin-polarised): 30 s on 16 vCPUs (AMD EPYC)."]}}